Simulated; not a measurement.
{"formula": "Cd4BeTe5", "space_group": "I-4", "property": "second-order optical susceptibility", "method": {"name": "r²SCAN perturbation theory to third order, for the electrons at low frequency with the ions held, on the structure from r²SCAN+rVV10", "program": "The DFT code, with our own scripts for the figures over directions", "known_error": "In our tests on 17 crystals with gaps over 1.5 eV in r²SCAN, a main entry was typically 15% from the one measured with infrared light and at worst 3 times it, in NaNO₂, and small entries were far rougher."}, "notes": ["The response has local fields but no excitons, and keeps r²SCAN's own gap, which is about 1.6 eV on its k-mesh, though a mesh can miss the band edges.", "d is half of χ⁽²⁾, in Voigt's notation with x, y and z along a, b and c. Symmetry, and Kleinman's at low frequency, gives the entries that aren't listed, and all change sign in the inverted crystal.", "A powder's d is Kurtz and Perry's root mean square over orientations, which ignores phase matching. The largest d is a size, without its sign.", "Miller's ratio is the powder's d over the cube of the mean linear susceptibility.", "The values leave out spin–orbit coupling.", "The remaining notes are on the crystal's structure and ground state.", "The gap in r²SCAN+rVV10 is typically 20 to 30% too narrow, by our tests.", "With spin–orbit coupling a gap in r²SCAN+rVV10 is usually too narrow, so it needn't be nearer the real one than the gap without."], "values": {"powder_d_pm_per_V": 42.9, "largest_d_with_pump_and_harmonic_polarised_alike_pm_per_V": 58.6, "light_polarised_for_that_d": "at θ = 55° from z and φ = 26° from x", "d_pm_per_V": {"d14": 39.9, "d31": 31.4}, "refractive_indices_for_light_polarised": {"across c": 2.728, "along c": 2.742}, "miller_ratio_pm_per_V": 0.159}, "structure": {"cell": {"a": 9.977, "c": 6.362}, "sites": [["Cd", "8g", 0.1027, 0.2914, 0.4993], ["Be", "2a", 0, 0, 0], ["Te", "2c", 0, 0.5, 0.25], ["Te", "8g", 0.0872, 0.817, 0.7801]], "relaxed_in": "r²SCAN+rVV10", "starting_structure": "a calculated one, made by putting other elements into a structure from the Materials Project or the Crystallography Open Database and relaxing it with the learned potential PET-OMat"}, "ground_state": {"method": "r²SCAN+rVV10", "program": "dft", "energy_above_hull_meV_per_atom": 11, "magnetic_order": "none"}, "run_times": {"this_property": ["r²SCAN DFPT Raman tensors and χ⁽²⁾ with their ground state (10 atoms, 4×4×4 k-mesh, 8×8×8 k-mesh for the density and further k-points of its own for the field's response): 12 min on 16 vCPUs (AMD EPYC)."]}}